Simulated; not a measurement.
{"formula": "Mg2SnTa2O8", "space_group": "C2/c", "property": "orbital make-up of the electronic states", "method": {"name": "r²SCAN, with Löwdin's projections of the states", "program": "our DFT code", "known_error": "In our tests on 61 crystals, our DFT code and VASP agreed within 0.05 eV on a centre and 1 point on a share nine times in ten, but another choice of orbitals often changes a share by 10 to 60% of itself, and typically moves a centre by 0.1 eV, or by 0.3 for an early metal's d and 0.7 for a metal's p."}, "notes": ["Our DFT code projects the states on free atoms' orbitals, made orthogonal by Löwdin's method, and our own script averages over energy, so counts and shares are approximate.", "A shell's centre is the mean energy of the middle 80% of its filled states, over all its element's atoms, and its marks are the means around their 10% and 90% points. Its count includes its share of the bonds, so a formally empty shell has one too.", "What a shell has below the lowest energy that is counted, as in the 2s bands of N, O and F, is left out, so its count can be short.", "Energies are from the valence-band top, and states are counted down to −12 eV, or −17 for Sn 5s. A shell may have gaps between its marks, so its centre is a mean and needn't be a level. Weight in a distant band can pull a mark far out, and the centre too.", "The shares of the highest filled and the lowest empty state are means over any states that are degenerate with them. Those within 0.3 eV can differ, since a flatter band nearby can outweigh that state.", "The rest of the states lies in shells that aren't named, such as most elements' outer s, or in no orbital, as between the atoms. Most metals' empty p shells aren't projected on, so their neighbours' counts and shares take in part of that weight.", "These states are calculated without spin–orbit coupling, which would split Sn 5p and Ta 5d.", "The remaining notes are on the crystal's structure and ground state.", "In a wide-gap oxide of Ti, V, Nb, Ta, Mo or W, the gap in r²SCAN is typically 0 to 15% below the measured edge of absorption, by our tests."], "structure": {"cell": {"a": 20.743, "b": 5.974, "c": 5.256, "beta": 91.94}, "sites": [["Mg", "8f", 0.2303, 0.1411, 0.2442], ["Sn", "4e", 0, 0.1899, 0.25], ["Ta", "8f", 0.1273, 0.3301, 0.7302], ["O", "8f", 0.0694, 0.1166, 0.6172], ["O", "8f", 0.0852, 0.4151, 0.0371], ["O", "8f", 0.1916, 0.3894, 0.4487], ["O", "8f", 0.1964, 0.1459, 0.8789]], "relaxed_in": "r²SCAN", "starting_structure": "a calculated one from the Materials Project"}, "values": {"filled_shells": {"Sn 5s": {"electrons_per_atom": 1.8, "centre_eV": -3.67, "lower_mark_eV": -7.4, "upper_mark_eV": -0.1}, "Sn 5p": {"electrons_per_atom": 0.9, "centre_eV": -4.59, "lower_mark_eV": -6.2, "upper_mark_eV": -2.1}, "Ta 5d": {"electrons_per_atom": 2.4, "centre_eV": -4.96, "lower_mark_eV": -6.3, "upper_mark_eV": -2.8}, "O 2p": {"electrons_per_atom": 5.0, "centre_eV": -3.71, "lower_mark_eV": -5.9, "upper_mark_eV": -2.2}}, "shares_within_0.3_eV_of_the_valence_band_top_percent": {"O 2p": 45, "Sn 5s": 40, "Ta 5d": 8, "Sn 5p": 3, "the rest": 4}, "shares_within_0.3_eV_of_the_conduction_band_bottom_percent": {"Ta 5d": 70, "O 2p": 13, "Sn 5p": 11, "the rest": 6}, "shares_of_the_highest_filled_state_percent": {"O 2p": 47, "Sn 5s": 39, "Ta 5d": 7, "Sn 5p": 4, "the rest": 4}, "shares_of_the_lowest_empty_state_percent": {"Ta 5d": 64, "Sn 5p": 15, "O 2p": 11, "the rest": 10}}, "ground_state": {"method": "r²SCAN", "program": "our DFT code", "energy_above_hull_meV_per_atom": 100, "magnetic_order": "none"}, "run_times": {"this_property": ["Our DFT code, r²SCAN single point with density of states (26 atoms, 5×5×5 k-mesh, 1,100-point k-mesh for the density of states): 51 s on 16 vCPUs (AMD EPYC)."]}}